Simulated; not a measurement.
{"formula": "LaPd2Al5", "space_group": "Immm", "property": "relaxed structure and formation energy", "method": {"name": "r²SCAN", "program": "dft", "known_error": "On alloys and other crystals with few anions or none in our tests, it missed measured formation enthalpies by 0.05 eV per atom and volumes by 1.5% on average. Its competing phases and elements may have used one too. Put on one zero, their energies agreed within 0.13 meV per atom in nine of ten, but about one magnetic run in fifty ended in another state."}, "notes": ["A learned potential took the relaxation's first steps, and DFT finished it. No distortion of lower symmetry was looked for, except any that an order of spins or orbitals brings, so the crystal may be unstable against one.", "The hull is built from a list of measured and predicted phases of these elements, in the same method. Most of those were relaxed by a learned potential and then loosely by DFT, which in a few left the potential's cell as it was.", "In our tests the cohesive energies of 22 transition metals missed by 0.4 eV per atom on average, and a compound carries its elements' errors in proportion.", "The states at the Fermi level are averaged over about 0.1 eV.", "A label such as Al1 counts that element's sites, in the structure's order.", "The formation energy is relative to double hcp La, fcc Pd (ferromagnetic in r²SCAN, unlike the real metal; the moments lower that metal by about 10 meV per Pd atom) and fcc Al.", "Our list of phases has no other structure of this formula, so none was compared."], "structure": {"cell": {"a": 4.135, "b": 7.241, "c": 9.926}, "sites": [["La", "2a", 0, 0, 0], ["Pd", "4j", 0.5, 0, 0.2595], ["Al", "2d", 0.5, 0, 0.5], ["Al", "8l", 0, 0.1882, 0.3495]], "relaxed_in": "r²SCAN", "before_relaxation": {"source": "a calculated one, made by putting other elements into a structure from the Materials Project or the Crystallography Open Database and relaxing it with the learned potential PET-OMat", "space_group": "Immm", "cell": {"a": 4.134, "b": 7.284, "c": 10.011}, "sites": [["La", "2a", 0, 0, 0], ["Pd", "4j", 0.5, 0, 0.2598], ["Al", "2d", 0.5, 0, 0.5], ["Al", "8l", 0, 0.1896, 0.3511]]}}, "values": {"formation_energy_eV_per_atom": -0.755, "energy_above_hull_meV_per_atom": 0, "cohesive_energy_eV_per_atom": 4.52, "band_gap_eV": 0.0, "states_at_fermi_level_per_eV_per_atom": 0.3, "unenhanced_sommerfeld_coefficient_mJ_per_K2_per_mol_of_atoms": 0.7, "density_g_per_cm3": 5.44, "volume_Å3_per_atom": 18.57, "magnetic_order": "none", "dimensions_of_bonding": 3, "is_polar": false, "nearest_neighbours_Å": {"Pd–Al": 2.39, "La–Pd": 3.3}, "neighbours": {"La": "4 Pd at 3.30 Å and 14 Al (8 at 3.41, 2 at 3.62 and 4 at 3.73 Å)", "Pd": "7 Al (1 at 2.39, 2 at 2.50 and 4 at 2.63 Å) and 2 La at 3.30 Å", "Al1": "2 Pd at 2.39 Å (180° apart), 8 Al at 2.89 Å and 2 La at 3.62 Å", "Al2": "3 Pd (1 at 2.50 and 2 at 2.63 Å), 6 Al at 2.73 to 3.00 Å and 3 La (2 at 3.41 and 1 at 3.73 Å)"}, "lowest_mixture_of_other_formulas": [{"formula": "La4Pd9Al24", "space_group": "P-1", "share_of_atoms": 0.544, "formation_energy_eV_per_atom": -0.726, "structure_is_by_analogy": true}, {"formula": "LaPdAl3", "space_group": "I4mm", "share_of_atoms": 0.257, "formation_energy_eV_per_atom": -0.747, "structure_is_from": "Alexandria"}, {"formula": "La2Pd9Al16", "space_group": "Immm", "share_of_atoms": 0.199, "formation_energy_eV_per_atom": -0.808, "structure_is_by_analogy": true}], "energy_above_that_mixture_meV_per_atom": -7}, "notes_on_the_results": {"notes": ["The relaxed crystal is itself among the listed phases, one built by analogy with a form of LaNi₂Al₅.", "No lower state came from starting with parallel spins."]}, "run_times": {"relaxation_and_ground_state": ["The learned potential PET-MAD, first guess at the structure, which DFT may not use (8 atoms): 12 s on 4 vCPUs (AMD EPYC).", "r²SCAN single point, 5 runs (8 atoms): from 9 s (288 k-points, light settings) to 15 s (576 k-points) on 4 vCPUs (AMD EPYC), summing to 58 s.", "r²SCAN relaxation, 2 runs (8 atoms): 8 s (288 k-points, 5 steps) and 8 s (576 k-points, 4 steps) on 16 vCPUs (AMD EPYC).", "r²SCAN single point with band energies (8 atoms, 288 k-points, bands at 244 k-points): 8 s on 16 vCPUs (AMD EPYC).", "Together these used 11 vCPU-minutes."]}}